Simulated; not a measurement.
{"formula": "C8H8I2", "space_group": "P2_1/c", "property": "relaxed structure and formation energy", "method": {"name": "r²SCAN+rVV10", "program": "dft", "known_error": "On molecular and organic crystals with hydrogen in our tests, none with a Hubbard U, it put 14 formation energies 0.1 eV per atom below their measured enthalpies, and made volumes 5% too small, on average. Its competing phases and elements may have used any of our builds. Put on one zero, their energies agreed within 0.13 meV per atom in nine of ten, but about one magnetic run in fifty ended in another state."}, "notes": ["The values with spin–orbit coupling rest on a further run, with no atom moved. All the others leave it out.", "The hull is built from a list of measured and predicted phases of these elements, in the same method. Most of those were relaxed by a learned potential and then loosely by DFT, which in a few left the potential's cell as it was.", "The formation energy leaves out zero-point energy, which matters with so much hydrogen.", "The cohesive energy is relative to free atoms, and not to free molecules.", "An organic compound can lie far above the hull and still keep, since its bonds change only over high barriers.", "The groups are judged by their atoms' distances, and leave out bonds to metals.", "A label such as C1 counts that element's sites, in the structure's order.", "The formation energy is relative to graphite, H₂ molecules and solid I₂.", "Our list of phases has no other structure of this formula, so none was compared.", "In a crystal of molecules, the gap in r²SCAN+rVV10 was typically 35 to 45% narrower than by G₀W₀ in our tests.", "With spin–orbit coupling a gap in r²SCAN+rVV10 is usually too narrow, so it needn't be nearer the real one than the gap without."], "structure": {"cell": {"a": 9.068, "b": 4.53, "c": 11.217, "beta": 100.38}, "sites": [["C", "4e", 0.0164, 0.1934, 0.0977], ["C", "4e", 0.1249, 0.6543, 0.4745], ["C", "4e", 0.1397, 0.0418, 0.0722], ["C", "4e", 0.2551, 0.6761, 0.9498], ["H", "4e", 0.0299, 0.1528, 0.6732], ["H", "4e", 0.2492, 0.0757, 0.1281], ["H", "4e", 0.2248, 0.027, 0.3999], ["H", "4e", 0.34, 0.6361, 0.0299], ["I", "4e", 0.3816, 0.5795, 0.3305]], "relaxed_in": "r²SCAN+rVV10", "before_relaxation": {"source": "a measured one from the Crystallography Open Database", "space_group": "P2_1/c", "cell": {"a": 9.098, "b": 4.598, "c": 11.279, "beta": 99.81}, "sites": [["C", "4e", 0.0143, 0.1903, 0.0971], ["C", "4e", 0.125, 0.6521, 0.475], ["C", "4e", 0.1378, 0.0405, 0.0724], ["C", "4e", 0.2572, 0.6811, 0.9511], ["H", "4e", 0.023, 0.17, 0.6678], ["H", "4e", 0.229, 0.073, 0.12], ["H", "4e", 0.233, 0.009, 0.405], ["H", "4e", 0.341, 0.646, 0.024], ["I", "4e", 0.3805, 0.5795, 0.3317]]}}, "values": {"formation_energy_eV_per_atom": -0.013, "energy_above_hull_meV_per_atom": 130, "cohesive_energy_eV_per_atom": 4.64, "band_gap_eV": 2.74, "gap_is_direct": false, "least_direct_gap_eV": 2.79, "density_g_per_cm3": 2.62, "volume_Å3_per_atom": 12.59, "magnetic_order": "none", "formation_energy_with_spin_orbit_eV_per_atom": -0.011, "band_gap_with_spin_orbit_eV": 2.59, "least_direct_gap_with_spin_orbit_eV": 2.72, "covalent_groups_of_non_metals_per_formula_unit": {"C8H8I2": 1}, "dimensions_of_bonding": 0, "is_polar": false, "nearest_neighbours_Å": {"C–H": 1.08, "C–C": 1.39, "C–I": 2.21}, "neighbours": {"C1 and C3": "1 H at 1.08 to 1.09 Å and 2 C at 1.39 to 1.40 Å (C–C–C 121°)", "C2": "3 C (2 at 1.40 and 1 at 1.48 Å)", "C4": "2 H at 1.09 Å (111° apart), 1 C at 1.48 Å and 1 I at 2.21 Å (C–C–I 112°)", "H1, H2, H3 and H4": "1 C at 1.08 to 1.09 Å", "I": "1 C at 2.21 Å"}, "lowest_mixture_of_other_formulas": [{"formula": "CH4", "space_group": "I-43m", "share_of_atoms": 0.556, "formation_energy_eV_per_atom": -0.258, "structure_is_from": "the Materials Project"}, {"formula": "C", "share_of_atoms": 0.333}, {"formula": "I2", "share_of_atoms": 0.111}], "energy_above_that_mixture_meV_per_atom": 130}, "measured": ["Measured at 89 K: a = 9.098 Å, b = 4.598 Å, c = 11.279 Å and β = 99.81° (McAdam et al., Acta Crystallographica E, 2009; COD 2222327). The relaxed volume is 2.5% smaller. In the measured cell, the relaxed fractional coordinates put every atom but H within 0.04 Å of its measured place, and every H within 0.20 Å. A measured place of H is often rough, above all where it was found with X-rays, which hardly see H and put it too near the atom that it is bonded to.", "Measured: volume 12.92 Å³/atom (89 K, diffraction)."], "notes_on_the_results": {"notes": ["DFT reaches this structure both by itself and after a learned potential has taken the relaxation's first steps. No distortion of lower symmetry was looked for, except any that an order of spins or orbitals brings, so the crystal may be unstable against one.", "The strongest bonds, judged by their lengths, form separate C₈H₈I₂ groups, and the shortest contact between those is H–H at 2.94 Å. Between atoms other than H it is C–C at 3.43 Å.", "No moments survive from a start with parallel spins.", "The band gap is indirect, from the zone-boundary point k = (0.5, 0.5, −0.5) to Γ. The least direct gap lies at a point near k = (0.12, 0, 0.19). Here k is in the reciprocal axes of the conventional cell."]}, "run_times": {"relaxation_and_ground_state": ["The learned potential PET-MAD, first guess at the structure, which DFT may not use (36 atoms): 19 s on 4 vCPUs (Intel Xeon).", "r²SCAN+rVV10 single point, 2 runs (36 atoms, 24 k-points, spin-polarised): 7 to 9 s each on 16 vCPUs (AMD EPYC).", "r²SCAN+rVV10 single point (36 atoms, 16 k-points): 14 s on 4 vCPUs (AMD EPYC).", "r²SCAN+rVV10 relaxation, 5 runs (36 atoms): from 7 s (24 k-points, 2 steps) to 19 s (24 k-points, 11 steps) on 16 vCPUs (AMD EPYC), summing to 63 s.", "r²SCAN+rVV10 single point with band energies, 5 runs (36 atoms, 24 k-points): from 7 s (bands at 22 k-points) to 12 s (bands at 73 k-points) on 16 vCPUs (AMD EPYC), summing to 50 s.", "r²SCAN+rVV10+SOC single point with band energies, 2 runs (36 atoms, 16 k-points): 21 s (bands at 14 k-points) and 21 s (with a search for the band edges over many further k-points) on 16 vCPUs (AMD EPYC).", "Together these used 48 vCPU-minutes."]}}